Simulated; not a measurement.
{"formula": "BaPt3GeP", "space_group": "Cmcm", "property": "relaxed structure and formation energy", "method": {"name": "r²SCAN", "program": "our DFT code", "known_error": "On alloys and other crystals with few anions or none in our tests, it missed measured formation enthalpies by 0.05 eV per atom and volumes by 1.5% on average. Its competing phases and elements may have used any of our builds. Put on one zero, their energies agreed within 0.13 meV per atom in nine of ten, but about one magnetic run in fifty ended in another state."}, "notes": ["A learned potential took the relaxation's first steps, and DFT finished it. No distortion of lower symmetry was looked for, except any that an order of spins or orbitals brings, so the crystal may be unstable against one.", "The values with spin–orbit coupling rest on a further run, with no atom moved. All the others leave it out. In our tests on six compounds, our DFT code and VASP differed by 0.01 eV per atom on average in the coupling's effect on the formation energy.", "The hull is built from a list of measured and predicted phases of these elements, in the same method. Most of those were relaxed by a learned potential and then loosely by DFT, which in a few left the potential's cell as it was.", "In our tests the cohesive energies of 22 transition metals missed by 0.4 eV per atom on average, and a compound carries its elements' errors in proportion.", "The states at the Fermi level are averaged over about 0.1 eV.", "A label such as Pt1 counts that element's sites, in the structure's order.", "Our list of phases has no other structure of this formula, so none was compared."], "structure": {"cell": {"a": 6.636, "b": 12.642, "c": 6.292}, "sites": [["Ba", "4c", 0, 0.2481, 0.25], ["Pt", "4c", 0, 0.7564, 0.25], ["Pt", "8e", 0.2874, 0, 0], ["Ge", "4c", 0, 0.9479, 0.25], ["P", "4c", 0, 0.5785, 0.25]], "relaxed_in": "r²SCAN", "before_relaxation": {"source": "a calculated one from the Alexandria database", "space_group": "Cmcm", "cell": {"a": 6.696, "b": 12.716, "c": 6.362}, "sites": [["Ba", "4c", 0, 0.2482, 0.25], ["Pt", "4c", 0, 0.7571, 0.25], ["Pt", "8e", 0.2882, 0, 0], ["Ge", "4c", 0, 0.949, 0.25], ["P", "4c", 0, 0.5789, 0.25]]}}, "values": {"formation_energy_eV_per_atom": -0.805, "energy_above_hull_meV_per_atom": 62, "cohesive_energy_eV_per_atom": 5.2, "band_gap_eV": 0.0, "states_at_fermi_level_per_eV_per_atom": 0.35, "unenhanced_sommerfeld_coefficient_mJ_per_K2_per_mol_of_atoms": 0.83, "density_g_per_cm3": 10.4, "volume_Å3_per_atom": 21.99, "magnetic_order": "none", "formation_energy_with_spin_orbit_eV_per_atom": -0.763, "band_gap_with_spin_orbit_eV": 0.0, "states_at_fermi_level_with_spin_orbit_per_eV_per_atom": 0.34, "dimensions_of_bonding": 3, "is_polar": false, "nearest_neighbours_Å": {"Pt–P": 2.25, "Pt–Ge": 2.42, "Ba–Pt": 3.15}, "neighbours": {"Ba": "8 Pt (2 at 3.15, 2 at 3.32 and 4 at 3.82 Å) and 1 Ge at 3.79 Å [2 more Ge at 4.00 Å]", "Pt1": "1 P at 2.25 Å, 1 Ge at 2.42 Å (P–Pt–Ge 180°) and 4 Ba (2 at 3.15 and 2 at 3.32 Å)", "Pt2": "2 P at 2.33 Å, 2 Ge at 2.56 Å, 3 Pt (1 at 2.82 and 2 at 3.15 Å) and 2 Ba at 3.82 Å [3 more Pt at 3.81 to 3.87 Å]", "Ge": "5 Pt (1 at 2.42 and 4 at 2.56 Å), 2 Ge at 3.41 Å and 1 Ba at 3.79 Å [2 more Ba at 4.00 Å]", "P": "5 Pt (1 at 2.25 and 4 at 2.33 Å) [distorted PPt₅ square pyramid]"}, "lowest_mixture_of_other_formulas": [{"formula": "BaPt5Ge3", "space_group": "Cmcm", "share_of_atoms": 0.5, "formation_energy_eV_per_atom": -0.684, "structure_is_from": "Alexandria"}, {"formula": "BaPt3P2", "space_group": "C2/m", "share_of_atoms": 0.333, "formation_energy_eV_per_atom": -0.947, "structure_is_from": "Alexandria"}, {"formula": "BaPtP", "space_group": "P2_13", "share_of_atoms": 0.167, "formation_energy_eV_per_atom": -1.257, "structure_is_from": "the Materials Project"}], "energy_above_that_mixture_meV_per_atom": 62}, "notes_on_the_results": {"notes": ["The formation energy is relative to bcc Ba, fcc Pt, diamond Ge and black P (measured enthalpies usually start from red P or else from white P, which lies higher).", "No lower state came from starting with parallel spins."]}, "run_times": {"relaxation_and_ground_state": ["The learned potential PET-MAD, first guess at the structure, which DFT may not use (12 atoms): 10 s on 4 vCPUs (Intel Xeon).", "Our DFT code, r²SCAN single point, 5 runs (12 atoms): from 15 s (36 k-points, spin-polarised) to 35 s (320 k-points) on 4 vCPUs (AMD EPYC), summing to 2.1 min.", "Our DFT code, r²SCAN relaxation (12 atoms, 144 k-points, 8 steps): 18 s on 16 vCPUs (AMD EPYC).", "Our DFT code, r²SCAN single point with band energies (12 atoms, 200 k-points, bands at 138 k-points): 16 s on 16 vCPUs (AMD EPYC).", "Our DFT code, r²SCAN single point with density of states (12 atoms, 90 k-points, 720-point k-mesh for the density of states): 12 s on 16 vCPUs (AMD EPYC).", "Our DFT code, r²SCAN+SOC single point with density of states (12 atoms, 90 k-points, 720-point k-mesh for the density of states): 36 s on 16 vCPUs (AMD EPYC).", "Together these used 31 vCPU-minutes."]}}